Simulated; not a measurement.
{"property": "migration barrier of a dopant or an impurity", "host": "BN", "host_structure": "zinc-blende", "guest": "Ta", "defect": "interstitial Ta", "charge": 2, "unpaired_electrons": 1, "choice_of_charge": "A rough first look in r²SCAN tried the charges +5, +4, +3 and +2. This one was taken as the lowest of those over part of the gap. It needn't be the stable one at a given Fermi level.", "definition": "The highest point of the lowest path that was found on which the guest can travel without end in at least one direction, counted from the defect's lowest form (a form is a relaxed local minimum), at a fixed charge and spin. As for diffusion in equilibrium, the path needn't pass through that form, though a guest that starts there has to get out of it first. The guest may take a host atom's site while that atom stays beside it (within 3.3 Å for the lowest form, unless the path has a lower one, and about 4.7 Å on the way, or 0.3 Å more in the larger cell). It leaves out the energy to form the defect, and any trapping at others.", "method": "Plane-wave PAW DFT in our DFT code, on the host's r²SCAN lattice, with the supercell fixed and all atoms free. Forms were relaxed from many starts and joined by climbing-image elastic bands, in r²SCAN at 420 eV, in 128 sites with one mean-value k-point. The search then went on from its low forms and hops in 432 sites with the Γ point. In all it took 147 relaxations and 152 bands in r²SCAN. r²SCAN's barrier is from single points on the deciding structures, at 520 eV with one mean-value k-point. HSE06's adds to each of those the change from r²SCAN to HSE06 in the 128-site cell, where both relaxed the forms and the bands. HSE06 had no search of its own. The number of unpaired electrons was held, and a path on which it changes could be lower. A charged cell has a uniform background, and no correction, which would nearly cancel in a barrier. There is no zero-point, thermal, spin–orbit or added dispersion term.", "known_errors": "Against measured barriers of interstitials, r²SCAN missed 13 in covalent semiconductors, mostly silicon, by 0.11 eV on average (at worst 0.75 too low); 5 of H, Li and He in TiO₂, SnO₂ and In₂O₃ by 0.42 eV on average (at worst 1.15 too low); and 10 loosely measured ones, most in nitrides, by 0.43 eV on average (at worst 1.15 too low). HSE06 did about as well. None was of a halogen or in HfO₂, ZrO₂ or Al₂O₃, and a measured barrier can include trapping or be along a harder direction. The search can miss a lower form or path. A second one, with other random starts and twice the effort, moved 3 of 97 barriers by over 0.1 eV. VASP, on the same structures, came within 0.02 eV of 18 r²SCAN barriers of closed-shell defects in hosts with a gap, on average, and 0.11 at worst.", "migration_barrier_eV": {"r2SCAN": 2.36, "HSE06": 2.32}, "r2SCAN_barrier_is_for_travel": "in all three dimensions", "directions": {"about": "These are r²SCAN's as relaxed, and those by extent count from form A. Directions and planes are in the conventional cell, and stand for their equivalents, which together may span more dimensions than one path does. All but the lowest had a lighter search, and so are upper bounds.", "r2SCAN_barriers_by_extent_of_travel_eV": {"in all three dimensions": 2.38}, "if_it_never_rests_on_a_host_site": {"r2SCAN_barrier_eV": 2.19, "from_a_form_whose_r2SCAN_energy_is_eV": 1.76, "which_is": "Ta 0.8 Å from a site of B, with a displaced B atom 2.0 Å from it. Nearest to the guest are 3 N at 1.88 to 1.90 Å, 4 B at 1.98 to 2.23 Å and 1 N at 2.31 Å."}}, "path": {"about": "Structures and energies here are r²SCAN's as relaxed, before the final single points, and energies count from form A. A letter stands for all of a form's copies by symmetry, and a hop may be taken either way. Up to five of the lowest forms are listed, with those on the path. Other atoms than those named may lie well off their sites.", "forms": {"A": {"r2SCAN_energy_eV": 0.0, "is": "Ta 0.3 Å from a site of B, with a displaced B atom 2.2 Å from it. Nearest to the guest are 4 N at 1.84 to 1.96 Å and 1 B at 2.21 Å."}, "B": {"r2SCAN_energy_eV": 0.69, "is": "Ta 0.3 Å from a site of B, with a displaced B atom 2.1 Å from it. Nearest to the guest are 4 N at 1.84 to 1.97 Å and 1 B at 2.06 Å."}, "C": {"r2SCAN_energy_eV": 0.7, "is": "Ta on a site of B, with a displaced B atom 2.1 Å from it. Nearest to the guest are 4 N at 1.85 to 1.92 Å and 1 B at 2.14 Å."}, "D": {"r2SCAN_energy_eV": 0.76, "is": "Ta on a site of B, with a displaced B atom 2.2 Å from it. Nearest to the guest are 4 N at 1.89 to 2.00 Å and 1 B at 2.21 Å."}, "E": {"r2SCAN_energy_eV": 0.82, "is": "Ta on a site of B, with a displaced B atom 2.1 Å from it. Nearest to the guest are 4 N at 1.84 to 1.94 Å and 1 B at 2.15 Å."}, "F": {"r2SCAN_energy_eV": 1.76, "is": "Ta 0.8 Å from a site of B, with a displaced B atom 2.0 Å from it. Nearest to the guest are 3 N at 1.88 to 1.90 Å, 4 B at 1.98 to 2.23 Å and 1 N at 2.31 Å."}, "G": {"r2SCAN_energy_eV": 2.19, "is": "Ta between the sites. Nearest to the guest are 4 B at 1.89 to 2.08 Å and 6 N at 1.91 to 2.19 Å."}}, "hops": [{"hop": 1, "between": ["B", "A"], "largest_moves": "B by 1.0 Å, B by 1.0 Å and Ta by 0.6 Å", "r2SCAN_energies_along_it_eV": [0.69, 0.85, 1.04, 0.51, 0.0]}, {"hop": 2, "between": ["B", "F"], "largest_moves": "Ta by 1.0 Å", "r2SCAN_energies_along_it_eV": [0.69, 1.0, 1.02, 2.09, 1.76]}, {"hop": 3, "between": ["G", "F"], "largest_moves": "B by 0.8 Å", "r2SCAN_energies_along_it_eV": [2.19, 2.21, 2.13, 1.87, 1.76]}, {"hop": 4, "between": ["G", "G"], "largest_moves": "B by 0.6 Å, B by 0.6 Å and Ta by 0.6 Å", "r2SCAN_energies_along_it_eV": [2.19, 2.19, 2.38, 2.19, 2.19], "is_the_highest": true, "its_moments_or_occupations_change_on_the_way": true}], "a_sequence_of_hops_that_repeats": [1, 2, 3, 4, 3, 2, 1], "at_the_highest_saddle": "Nearest to the guest are 6 N at 1.95 to 2.11 Å and 4 B at 1.96 to 2.11 Å."}, "r2SCAN_as_relaxed_by_sites_in_the_supercell_eV": {"128": 2.4, "432": 2.38, "128, for the larger cell's form and saddle": 2.4}, "structures": {"about": "The cells are the host's r²SCAN ones. The atoms are those within 4.5 Å of the guest, in Å from it, as r²SCAN relaxed them. The saddle needn't lie beside the lowest form.", "space_group": "F-43m (216)", "conventional_cell_ang": [[3.61, 0.0, 0.0], [0.0, 3.61, 0.0], [0.0, 0.0, 3.61]], "supercell_ang": [[0.0, 10.829, 10.829], [10.829, 0.0, 10.829], [10.829, 10.829, 0.0]], "lowest_form": ["Ta 0.00 0.00 0.00", "N -1.22 -0.82 -1.12", "N 0.87 -0.70 1.54", "N 0.94 1.32 -1.05", "N -1.04 1.31 1.03", "B 1.60 -1.33 -0.74", "B 1.69 -1.47 0.75", "B -2.00 -1.60 -0.02", "B -0.17 -1.60 -2.00", "B -0.16 -1.60 2.08", "B 1.78 0.37 -1.96", "B -1.94 0.29 1.87", "N -0.97 -2.39 0.91", "B 1.78 0.36 2.05", "B -1.98 0.29 -1.89", "B 1.75 2.14 -0.01", "N 0.76 -2.48 -1.12", "B -0.09 2.14 -1.86", "B -0.08 2.16 1.87", "B -1.92 2.13 0.00", "N 0.80 -0.60 -2.79", "N 2.59 1.15 0.91", "N -2.80 -0.62 0.90", "N 2.74 -0.56 -1.12", "N -1.06 -0.62 2.81", "N -1.00 1.19 -2.72", "N -2.80 1.18 -0.90", "N 0.81 1.25 2.81", "N 0.82 3.00 0.91", "N -0.99 3.00 -0.90", "B -0.09 -3.33 -0.02", "B 3.54 0.29 -0.02", "B -0.11 0.30 -3.67", "B -0.11 0.31 3.69", "B -3.71 0.29 0.00", "N 2.65 -2.45 1.07", "N 0.79 -2.51 2.85", "N -1.04 -2.47 -2.81", "N -2.85 -2.47 -0.91", "B -0.09 3.91 0.00", "N 2.69 -0.60 2.84", "N -2.85 -0.62 -2.76", "N 2.66 1.23 -2.80", "N -2.82 1.19 2.73", "N 2.64 3.01 -0.90", "N 0.81 3.02 -2.74", "N -0.99 3.03 2.75", "N -2.81 3.01 0.90", "B 1.73 -3.37 -1.91", "B 1.69 -3.39 1.91", "B -1.91 -3.34 1.83", "B -1.93 -3.35 -1.83", "B 3.59 -1.50 1.91", "B 1.73 -1.53 -3.67", "B 3.60 -1.52 -1.91", "B 1.73 -1.54 3.71", "N 0.81 -4.21 0.91", "B -3.72 -1.53 1.82", "B -1.94 -1.53 -3.67", "B -1.94 -1.53 3.68", "B -3.74 -1.53 -1.82", "N -1.00 -4.22 -0.91", "B 3.53 2.10 1.83"], "highest_saddle": ["Ta 0.00 0.00 0.00", "N -0.45 0.11 -1.89", "B 0.71 -1.19 1.39", "B 1.24 1.40 -0.63", "N -0.12 -1.93 0.45", "B -1.52 -0.62 -1.15", "N 1.96 0.45 0.13", "N -0.18 2.07 0.26", "N -2.09 0.19 0.15", "B -1.18 1.23 1.25", "N -0.23 0.18 2.09", "N 1.55 -1.55 -1.53", "B 0.65 -0.73 -2.58", "B 0.72 -2.61 -0.64", "B 2.61 -0.66 -0.70", "B -1.18 1.15 -2.63", "B -1.16 -2.65 1.19", "B 2.66 1.17 1.19", "B -1.11 2.93 -0.72", "N -2.13 -1.72 -1.69", "N 1.72 2.12 -1.70", "B -2.94 -0.75 1.12", "B 0.74 1.10 2.95", "N 1.72 -1.73 2.15", "B 0.75 2.95 1.16", "B -1.14 -0.75 2.97", "B -2.97 1.15 -0.74", "N -2.02 2.02 -1.62", "N -2.02 -1.64 2.03", "N 1.64 2.01 2.04", "N -2.04 2.03 2.05", "N 1.60 0.20 -3.40", "B -1.11 -2.56 -2.54", "N -0.20 -3.43 -1.58", "B 2.57 1.10 -2.55", "N 3.43 -1.61 0.23", "B 2.57 -2.57 1.13", "N -0.22 -1.65 -3.44", "N 3.47 0.21 -1.63", "N 1.65 -3.47 0.23", "B 0.71 2.94 -2.54", "B -2.96 -2.57 -0.69", "N -0.20 2.02 -3.43", "B 2.56 -0.72 2.97", "N -2.03 -3.46 0.22", "N 3.46 0.20 2.05", "B 2.62 2.99 -0.69", "B -3.01 -0.71 -2.60", "B 0.71 -2.62 3.01", "N -2.08 0.20 -3.49", "N -0.21 -3.51 2.09", "N 3.52 2.08 0.23", "N -0.19 3.80 -1.60", "N -3.82 -1.63 0.20", "N 1.62 0.18 3.83", "N 1.64 3.82 0.22", "N -3.84 0.20 -1.63", "N -0.20 -1.64 3.84", "B -2.93 2.93 1.10", "B -2.93 1.08 2.95", "B -1.08 2.93 2.95", "N -2.00 3.80 0.21", "N -3.81 0.18 2.01", "N -0.19 2.00 3.83", "N -3.82 2.01 0.20", "N -0.18 3.82 2.03", "B 2.51 -2.51 -2.49", "N -2.01 0.18 3.84"]}, "warnings_in_any_run_including_those_set_aside": {"cutoff_below_recommended": "The cutoff of 420 eV is below the recommended 500 eV.", "lost_moment": "At image 1 and image 3: An atom or the cell lost its initial magnetic moment.", "changed_spin": "The magnetic moment of an atom or the cell changed by 0.1 Bohr magnetons between two SCF runs.", "changed_orbitals": "An atom's p, d or f electrons moved to other orbitals or atoms between two SCF runs.", "changed_order": "The magnetic order differs from the initial order or from that of an earlier SCF run.", "neb_electronic_states": "The barrier may be based on energies from two different electronic states.", "neb_end_point": "The first end point is at least 0.016 eV higher than another geometry on the same side of the energy maximum, so the barrier from this end point is underestimated.", "barrier_in_doubt": "The path is highest at an end point, so it has no barrier, to the accuracy of force_tolerance."}, "run_times": ["a first look at one charge, with several r²SCAN relaxations side by side, in our DFT code (129 atoms): 240 s on 16 vCPUs (AMD EPYC).", "a stretch of the search, which is many r²SCAN relaxations and elastic bands, in our DFT code, 10 runs (129 to 433 atoms): 352 to 8,184 s each on 16 vCPUs (AMD EPYC).", "r²SCAN single point, in our DFT code, 2 runs (129 atoms): 17 to 18 s each on 16 vCPUs (AMD EPYC).", "r²SCAN single point, at the higher cutoff and on the finer mesh, in our DFT code, 5 runs (433 atoms): 136 to 163 s each on 16 vCPUs (AMD EPYC).", "relaxations in r²SCAN and then in HSE06, in our DFT code (129 atoms): 235 s on 16 vCPUs (AMD EPYC).", "elastic bands in r²SCAN and then in HSE06, with their ends' relaxations, in our DFT code, 4 runs (129 atoms): 757 to 2,087 s each on 16 vCPUs (AMD EPYC).", "HSE06 single point, in our DFT code (129 atoms): 85 s on 16 vCPUs (AMD EPYC)."]}